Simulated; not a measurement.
{"formula": "LiGaO2", "space_group": "Pna2_1", "property": "the gap in a hybrid that is tuned to an exact condition in this crystal", "method": {"name": "an optimally tuned hybrid, starting from the crystal as relaxed in r²SCAN", "program": "Our DFT code; Quantum ESPRESSO 7.5 and the patched development version 8.0dev_s227 for the tuning; Wannier90 4.0.3", "run_in": "an optimally tuned hybrid with spin–orbit coupling", "in_general": "It is a PBE-based variant of Wing et al.'s hybrid (arXiv:2012.03278). Exact exchange has a share 1/ε∞ at long range. At short range it is tuned until removing an electron from a valence Wannier function costs its level's depth. Elements beyond Ni bring spin–orbit coupling. On 16 simple solids' measured cells, ours missed measured gaps by 0.13 eV on average, 0.4 at worst, allowing for omitted zero-point motion. Quantum ESPRESSO gives the energies, Wannier90 the function, pydefect the images' term and our DFT code the bands. Our own scripts find the share and the function's level and spread, and take spin–orbit coupling and off-mesh edges from a simpler hybrid.", "caveats": ["With r²SCAN's permittivity in place of a hybrid's, this version's gaps lay 0.1 eV under the published method's on average in 16 solids, and 0.3 eV under at most."]}, "notes": ["The crystal as relaxed in r²SCAN was calculated, with no atom moved, in a hybrid based on PBE whose share of exact exchange changes smoothly with the distance between electrons, from one value to another, and is half-way at 1.3 Å. That distance, set by a range parameter of 0.2 per bohr, is held fixed. Quantum ESPRESSO and Wannier90 tuned the share, and our DFT code gave the bands.", "The share at short range was tuned on a Wannier function of the topmost isolated valence bands (6 per formula unit), the one whose mean level was highest in a first trial. Its centre is at O, and its spread is 0.95 Å².", "This is the gap of a rigid lattice. Zero-point motion narrows MgO's by 0.5 eV and LiF's by 1.2 (Miglio et al., arXiv:2011.12765; Engel et al., arXiv:2205.04265)."], "values": {"band_gap_by_the_optimally_tuned_hybrid_in_eV": 6.43, "excess_of_the_least_direct_gap_over_the_band_gap_by_the_optimally_tuned_hybrid_in_eV": 0, "tuned_share_of_exact_exchange_at_short_range_in_%": 30.3, "spread_of_the_Wannier_function_that_it's_tuned_on_in_Å²": 0.95}, "structure": {"cell": {"a": 5.394, "b": 6.35, "c": 5.007}, "sites": [["Li", "4a", 0.0821, 0.1243, 0], ["Ga", "4a", 0.0828, 0.6261, -0.0042], ["O", "4a", 0.07, 0.6133, 0.6258], ["O", "4a", 0.0911, 0.1374, 0.6053]], "relaxed_in": "r²SCAN", "starting_structure": "a measured one from the Crystallography Open Database"}, "notes_on_the_results": {"notes": ["At long range the share is 32.2%, the inverse of the electronic permittivity, which by perturbation theory in r²SCAN is 3.11, the mean of the principal values 3.04, 3.14 and 3.15.", "In exact theory, taking an electron out of the highest filled level costs just that level's depth. A solid's bands are too spread out to show whether a hybrid obeys this, so it is asked of the function. In a cell of 64 atoms, with 0.76 eV added for the hole's periodic images, taking the electron out cost 0.06 eV more than the depth at a share of 29%, and 0.12 eV less than the depth at a share of 33%. A straight line through those gives the tuned share, 30.3%. An error of a tenth in the images' term would move that by 1.7 points.", "Band gap in the tuned hybrid, with spin–orbit coupling: 6.43 eV, direct, at Γ. Without the coupling the band gap is the same."]}, "run_times": {"this_calculation": ["Our DFT code, r²SCAN DFPT permittivity and Born charges with their ground state (16 atoms, 54 k-points, 96-point k-mesh for the field's response in a reduced basis): 65 s on 16 vCPUs (AMD EPYC).", "pydefect, image-charge correction: 2 s on 4 vCPUs (AMD EPYC).", "Our DFT code, PBE-based global hybrid single point with band energies (16 atoms, 36 k-points, bands at 4 k-points): 53 s on 16 vCPUs (Intel Xeon).", "Our DFT code, range-separated hybrid single point (16 atoms, 36 k-points): 76 s on 16 vCPUs (Intel Xeon).", "Our DFT code, r²SCAN+SOC single point with band energies (16 atoms, 36 k-points, with a search for the band edges over many further k-points): 59 s on 16 vCPUs (AMD EPYC).", "Our DFT code, PBE-based global hybrid+SOC single point (16 atoms, 36 k-points): 5.0 min on 16 vCPUs (Intel Xeon)."]}}